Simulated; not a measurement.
{"what": "the O 1s and Al 2p XPS lines at a defect", "defect": "interstitial H", "place": "5.3 Å into the amorphous Al₂O₃ from interface 1, β-Ga₂O₃(-201) under amorphous Al₂O₃", "stack": "amorphous Al₂O₃ on β-Ga₂O₃(-201)", "series": ["XPS lines: interstitial H in a stack of amorphous Al₂O₃ on β-Ga₂O₃(-201), by its depth at interface 2, β-Ga₂O₃(-201) over amorphous Al₂O₃"], "model": "The clean cell has 270 atoms and is 10.6 × 10.6 Å in the plane. It repeats 14 Å of β-Ga₂O₃ and 11 Å of amorphous Al₂O₃, with no vacuum. The periodic stack has 14 Å of β-Ga₂O₃(-201), at its own lattice, and 11 Å of amorphous Al₂O₃, with two abrupt interfaces and no hydrogen. The glass was melted and quenched between the crystal's faces, with springs to keep the crystal whole, on the learned potential NEP89, and then annealed on the learned potential PET-MAD, while a restraint kept the layers from polarising along the normal. This one was chosen from 8 that r²SCAN relaxed, by their energies, gaps, built-in fields and odd coordinations. r²SCAN aged it by keeping whichever of 350 local disturbances lowered it, and relaxed its atoms and its period. It keeps a mean in-plane tension of 4 GPa, the interfaces' own included. It is one model of many possible local structures. The Al₂O₃ has partly ordered, following the crystal, with its O in five planes, so it is no true glass, though its band edges are taken as the glass's.", "method": "XPS binding energies by ΔSCF in VASP 6.6.1, with plane waves to 420 eV and PAW potentials, in the screened hybrid HSE06, the meta-GGA r²SCAN and the GGA PBEsol, each self-consistent. A binding energy is the total energy with one core electron taken from one atom, less the ground state's, with the atoms held. The valence electrons relax about the hole. The hole is spherical and has no spin, and the other core electrons are frozen, so there are no multiplets, spin–orbit splittings, satellites or widths. The structures were relaxed beforehand in our DFT code's HSE06. The runs have the one k-point (¼, ¼, ¼). The electron leaves the cell, and the hole's periodic images are removed by this study's own solution of Komsa and Pasquarello's model, with the layers' calculated optical permittivities. That leaves a lone hole at its nearest interface, with the thick layer on each side going on for ever, and with any layer of under 8.5 Å between them as it is. No layer has free carriers. The defect has the lowest form that a search found near its site, from starts that were built by rule or proposed by learned potentials. It's named as it was built, and its bonds show what it became. Only a few of the added and near atoms have a hole. Most near ones were picked for a bond to an added atom or for the largest change of their potential in our DFT code, so they aren't typical. Each charge has the spin that a search for lower electronic states found in our DFT code, and keeps it with the hole. Of the charges that stayed at the defect, those given are up to three that HSE06 has lowest as the Fermi level crosses the upper half of the gap of β-Ga₂O₃, with the one at its top, and the neutral one of a bare O vacancy. None under −4 was tried, and those over +4 only for some impurities and added protons. The defect's own images are removed by that model too, with static permittivities, and its cell is lined up with the clean stack at the far atoms. The PAW files are Al_GW, Ga_d, H and O. VASP's warning from BRMIX comes once, as a charged cell's run starts from neutral atoms' densities, and is harmless there. Where mixing didn't settle, a run went on by direct minimisation, and any error from FEXCP is that first try's.", "known_errors": "Against measurements, this study's HSE06 values (r²SCAN's at metals) were off on average by 0.32 eV (28.4%) in 55 shifts of atoms at interfaces or defects (with the right sign in 50 of the 51 of 0.3 eV or more), 0.33 eV (12.1%) in 16 shifts between layers (with the right sign in 16 of the 16 of 0.3 eV or more) and 0.42 eV (42% of a typical shift of 1 eV) in 38 lines counted from another element's or from a metal's Fermi level. Our marks are 25% with nine right signs in ten for each of the first two groups, and 0.5 eV for the third. By those, the first misses. Without GeO₂'s values, whose miss led us to change Ge's PAW file, the first group was 0.29 eV (26.6%) off, and the first misses. 49 more measured values have no calculated one. A measured peak's assignment to a bonding is itself often inferred, and some were measured on another shell, as Ga's and Ge's 3d. Of the shifts in the first two groups, O's 12 were 0.50 eV (32.1%) off. As a test of the frozen core, HSE06's shifts between gas molecules were set against all-electron ΔSCF in PySCF: O 1s was, on average over 15 shifts, 0.02 eV (1%) off; Al 2p was, on average over 2 shifts, 0.15 eV (12%) off. In r²SCAN, a cell of twice the area moved six shifts in three clean stacks by up to 0.04 eV (4% of a shift of 1 eV), and a 4 × 4 mesh of k-points by up to 0.01. A shift between two layers includes this model's interface dipole. Its error can only be judged from the band offsets, which have the functional's own error too. In our DFT code's HSE06 its barrier for holes from β-Ga₂O₃ into amorphous Al₂O₃, as a mean over its interfaces, is 0.77 eV (14% of the latter layer's calculated gap) under the median of 3 laboratories' measurements, which span 0.8 eV. Over this study's defects the size checks average 0.02, 0.03 and 0.07 eV at charges 0, ±1 and ±2 (about 9, 3 and 6% of the initial-state changes), though far-reaching forms have none. At ±3 and ±4, where few have one, the correction for the defect's images averages 0.4 eV (25%). No higher charge has one, so those are the least sure. ", "notes": ["With the defect in charge +1, 4 bonds beyond the defect's own atoms have formed or broken, so the changes include a rearrangement of the stack."], "conventions": "A shift is positive where the binding energy is higher, and counts from a layer's mean line in the clean stack: O 1s from that of the β-Ga₂O₃ and Al 2p from that of the amorphous Al₂O₃. A mean line is that of the layer's regular inner atoms, with their mean initial state and the mean screening of up to three of them. A shift's initial-state part is that of the core's Kohn–Sham level in the ground state, and its final-state part is the rest, which comes from how the hole is screened. Each binding energy is calculated as a difference from the same line in a gas, and put on an absolute scale by the measured O 1s at 539.9 eV in H₂O (as given in Huang, J. Chem. Theory Comput., 20, 7990, 2024) and Al 2p at 79.33 eV in Al(C₅H₇O₂)₃ (as given in Schaaf, Lawrence Berkeley Laboratory preprint LBL-4176, 1975, on an old scale that is probably about 0.2 eV low). A shift uses no measured value. The valence edge of β-Ga₂O₃ is its bulk's, at the layer's middle in the clean stack, in each functional's own bands, and a crystal's includes spin–orbit coupling. Its distance from this cell's last filled level is our DFT code's, with r²SCAN's for PBEsol. A measurement from the Fermi level is higher by that level's height over the edge. An IAO charge is an atom's charge in our DFT code's intrinsic atomic orbitals, in HSE06, without the hole. Atoms keep their numbers in the clean stack. A depth counts from the plane that divides two layers, which an interface's own atoms can lie on either side of. Interface 1 is β-Ga₂O₃(-201) under amorphous Al₂O₃. Interface 2 is β-Ga₂O₃(-201) over amorphous Al₂O₃. Added atoms follow the last. A change is an atom's binding energy with the defect, less its own in the clean stack. Places in Å count from the defect's centre, with z across the layers.", "mean_lines_of_the_clean_stack": [{"line": "O 1s", "layer": "β-Ga₂O₃", "inner_atoms": 60, "of_which_a_hole_counts_in_the_mean": 3, "shift_eV": "the zero", "O 1s binding energy from the valence edge of β-Ga₂O₃, eV": {"HSE06": 527.69, "r²SCAN": 528.56, "PBEsol": 528.88}, "standard_deviation_of_their_initial_state_shifts_in_PBEsol_eV": 0.21, "slope_of_the_layer's_initial_state_shifts_along_z_in_PBEsol_eV_per_nm": -0.03, "part of the line that is screening by the other layers, in the continuum model, eV": 0.02}, {"line": "Al 2p", "layer": "amorphous Al₂O₃", "inner_atoms": 19, "of_which_a_hole_counts_in_the_mean": 3, "shift_eV": "the zero", "Al 2p binding energy from the valence edge of β-Ga₂O₃, eV": {"HSE06": 71.38, "r²SCAN": 72.24, "PBEsol": 72.47}, "standard_deviation_of_their_initial_state_shifts_in_PBEsol_eV": 0.25, "slope_of_the_layer's_initial_state_shifts_along_z_in_PBEsol_eV_per_nm": -0.06, "part of the line that is screening by the other layers, in the continuum model, eV": -0.04}, {"line": "O 1s", "layer": "amorphous Al₂O₃", "inner_atoms": 42, "of_which_a_hole_counts_in_the_mean": 3, "shift_eV": {"HSE06": 0.06, "r²SCAN": 0.11, "PBEsol": 0.1}, "O 1s binding energy from the valence edge of β-Ga₂O₃, eV": {"HSE06": 527.76, "r²SCAN": 528.67, "PBEsol": 528.99}, "standard_deviation_of_their_initial_state_shifts_in_PBEsol_eV": 0.45, "slope_of_the_layer's_initial_state_shifts_along_z_in_PBEsol_eV_per_nm": -0.06, "part of the line that is screening by the other layers, in the continuum model, eV": -0.04}], "the_same_atoms_in_the_clean_stack": [{"atom": "O226", "place": "3.6 Å into the amorphous Al₂O₃ from interface 1", "bonds_angstrom": {"Al197": 1.775, "Al186": 1.8, "Al154": 1.838}, "bond_angles_degrees": [97, 117, 134], "iao_charge": -0.89, "O 1s shift, eV": {"HSE06": 0.48, "r²SCAN": 0.52, "PBEsol": 0.46}, "parts_of_PBEsol's_shift_eV": {"initial_state": -0.56, "final_state": 1.02}}, {"atom": "Al176", "place": "4.5 Å into the amorphous Al₂O₃ from interface 2", "bonds_angstrom": {"O234": 1.846, "O220": 1.892, "O243": 1.919, "O203": 1.944, "O237": 1.982, "O265": 2.162}, "iao_charge": 1.29, "Al 2p shift, eV": {"HSE06": -0.14, "r²SCAN": -0.14, "PBEsol": -0.16}, "parts_of_PBEsol's_shift_eV": {"initial_state": -0.06, "final_state": -0.1}}], "with_the_defect": [{"charge": "+1", "net_spin_moment_mu_B": 0, "Fermi levels at which our DFT code's HSE06 has it lowest of the charges that stayed at the defect, in eV over the valence edge of β-Ga₂O₃ where that layer comes nearest, in a gap of 4.19 eV": [0.0, 4.19], "place": "4.5 Å into the amorphous Al₂O₃ from interface 1", "new_bonds_angstrom": {"Al183–O269": 2.18, "Al186–O234": 2.02, "Al186–O248": 1.84, "O226–H271": 0.99}, "broken_bonds_angstrom": {"Al186–O226": 3.28}, "atoms_with_a_hole": [{"atom": "O226", "which": "bonded to the added H", "place": "3.7 Å into the amorphous Al₂O₃ from interface 1", "bonds_angstrom": {"H271": 0.99, "Al197": 1.795, "Al154": 1.833}, "bond_angles_degrees": [105, 115, 134], "iao_charge": -0.77, "O 1s shift, eV": {"HSE06": 1.92, "r²SCAN": 1.94, "PBEsol": 1.77}, "parts_of_PBEsol's_shift_eV": {"initial_state": 0.41, "final_state": 1.36}, "change_eV": {"HSE06": 1.44, "r²SCAN": 1.42, "PBEsol": 1.31}, "parts_of_PBEsol's_change_eV": {"initial_state": 0.97, "final_state": 0.34}}, {"atom": "Al176", "which": "3.5 Å from the defect's centre", "place": "4.6 Å into the amorphous Al₂O₃ from interface 2", "bonds_angstrom": {"O203": 1.907, "O243": 1.911, "O220": 1.931, "O234": 1.934, "O237": 1.984, "O265": 2.136}, "iao_charge": 1.28, "Al 2p shift, eV": {"HSE06": 0.52, "r²SCAN": 0.51, "PBEsol": 0.44}, "parts_of_PBEsol's_shift_eV": {"initial_state": 0.59, "final_state": -0.15}, "change_eV": {"HSE06": 0.66, "r²SCAN": 0.65, "PBEsol": 0.6}, "parts_of_PBEsol's_change_eV": {"initial_state": 0.65, "final_state": -0.05}}], "near_atoms_angstrom": {"H271": [0.0, 0.0, 0.0], "O226": [0.57, 0.13, -0.8], "O220": [-1.05, -0.73, 1.32], "Al197": [2.02, -0.88, -0.5], "Al154": [-0.33, 0.65, -2.31], "O210": [-2.06, 0.23, -1.3], "Al186": [-2.33, -1.09, 0.13], "O249": [2.24, -0.49, 1.23], "O222": [1.34, 2.02, 1.56], "O269": [-1.58, -2.3, -1.02], "O205": [-1.7, 2.02, 1.45], "O239": [1.49, -2.5, -1.21], "Al177": [-0.21, 2.18, 2.37], "Al174": [-2.16, 0.41, 2.42], "O263": [0.52, 3.17, -1.02], "O251": [-0.77, -0.82, -3.24], "Al176": [-1.19, -2.36, 2.35]}, "PBEsol's initial-state changes of the near atoms' lines, with no hole, eV": {"O226 1s": 0.97, "O220 1s": 0.27, "Al197 2p": 0.47, "Al154 2p": 0.39, "O210 1s": 0.05, "Al186 2p": 0.5, "O249 1s": 0.24, "O222 1s": 0.29, "O269 1s": 0.31, "O205 1s": 0.15, "O239 1s": 0.36, "Al177 2p": 0.29, "Al174 2p": 0.61, "O263 1s": 0.11, "O251 1s": 0.53, "Al176 2p": 0.65}}], "agreement_of_the_functionals_on_the_changes": {"margin": 0.1, "all methods": {"on_each_atom's_sign": {"agree": 2, "disagree": 0}, "on_each_pair's_order": {"agree": 1, "disagree": 0}}, "r²SCAN against HSE06": {"on_each_atom's_sign": {"agree": 2, "disagree": 0}, "on_each_pair's_order": {"agree": 1, "disagree": 0}, "mean_difference": -0.015, "mean_absolute_difference_as_percent_of_the_mean_size": 1.4, "mean_absolute_difference_in_changes_between_atoms_as_percent_of_their_mean_size": 1.3}, "PBEsol against HSE06": {"on_each_atom's_sign": {"agree": 2, "disagree": 0}, "on_each_pair's_order": {"agree": 1, "disagree": 0}, "mean_difference": -0.095, "mean_absolute_difference_as_percent_of_the_mean_size": 9.0, "mean_absolute_difference_in_changes_between_atoms_as_percent_of_their_mean_size": 9.0}}, "median minutes for one hole on 32 CPUs, with each functional starting from the last one's orbitals": {"PBEsol": 4.3, "r²SCAN": 5.8, "HSE06": 34.5}, "run_times": ["single points of the ground state in VASP, in PBEsol, then r²SCAN, then HSE06, 2 runs (270 to 271 atoms): 3,123 to 5,207 s each on 32 vCPUs (AMD EPYC, Intel Xeon).", "single points with a core hole in VASP, in PBEsol, then r²SCAN, then HSE06, 13 runs (270 to 271 atoms): 2,154 to 3,758 s each on 32 vCPUs (AMD EPYC, Intel Xeon)."]}